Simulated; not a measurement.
{"material": "amorphous Ge₀.₈Al₀.₂O₁.₉ on 4H-SiC", "family": "amorphous insulators on GaN and silicon carbide", "design": {"channel": "4H-SiC", "host": "Ge", "guest": "Al", "share": 0.2, "nitrogen": 0}, "what": "one cell of amorphous Ge₀.₈Al₀.₂O₁.₉", "formula": "Al8Ge32O76", "method": "Quenched from the melt with the learned potential PET-MAD, which also gave the vibrations, and relaxed with its cell in r²SCAN (our DFT code). The gap with vibrations is from one snapshot, so its difference from the gap at rest is noisy. A gap is at Γ. It passes over one filled level for every 20 anions, and up to as many empty ones that are spread over fewer than ten atoms. The optical permittivity is from r²SCAN in VASP.", "check_against_measurements": {"summary": "Barriers for holes were compared with 18 photoemission values from three groups, mostly of simple oxides on GaN. A change of insulator within one group's values was 0.63 eV off, against 1.03 eV for predicting no change, but among the metal oxides alone it was hardly better than predicting no change. Barriers for electrons failed the same check (1.6 eV off, no better than no change), and oxynitrides, the interface's own dipole and the other properties are unchecked.", "properties": {"barrier for holes": {"bar": "missed, with an error in a change of 0.63 eV, where 0.5 was allowed and predicting no change gives 1.03", "least_change_taken_as_resolved": "0.65 eV"}}, "failed": {"barrier for electrons": "an error in a change of 1.63 eV, against a bar of 0.50 and 1.60 for predicting no change"}}, "known_limit": "Against 12 measured cases on GaN and SiC, ten of this method's conduction edges were within about 0.8 eV, as often high as low. MgO's was about 3 eV too low, and that of an oxide of Al and Ti 1.5 eV too high. So a change in the barrier for electrons between insulators was no better than predicting none.", "caveats": ["By our own rule, a cell is partly crystallised if its cations' strongest Bragg peak is over half a perfect crystal's. Glassy ones have 0.15 to 0.4 of it, and some lie between.", "The hybrid's gaps of these glasses can miss those of real films by about 2 eV either way. Silica's is 9.9 eV against a measured 8.9 (Afanas'ev and Stesmans, 2000), and MgO's barriers on GaN are 2.3 eV for holes and 0.1 for electrons, against a measured 1.2 and 2.8 (Supardan and colleagues, 2019)."], "quench_ps": 14.7, "partly_crystallised": false, "density_g_cm3": 3.489, "optical_permittivity_zz": 2.546, "gap_ev": {"r2scan": 3.56, "hse06": 4.76, "dielectric_dependent_pbe0": 7.036, "dielectric_dependent_pbe0_with_vibrations": 6.684}, "cations": {"Al": {"anions_around": 4.625, "median_bond_angstrom": 1.805}, "Ge": {"anions_around": 4.219, "median_bond_angstrom": 1.76}}, "largest_force_left_ev_angstrom": 0.034, "structure_from_learned_potential": {"lattice_angstrom": [[12.141, 0.0, 0.0], [0.0, 12.141, 0.0], [0.0, 0.0, 12.141]], "sites_fractional": [["O", 0.5814, 0.2153, 0.2292], ["O", 0.4732, 0.4007, 0.8359], ["O", 0.8021, 0.3714, 0.7055], ["O", 0.5354, 0.8079, 0.3468], ["O", 0.3558, 0.7605, 0.5289], ["O", 0.5285, 0.2296, 0.0155], ["O", 0.9042, 0.7896, 0.5537], ["Ge", 0.2312, 0.4235, 0.2809], ["O", 0.512, 0.5895, 0.4073], ["O", 0.5312, 0.0255, 0.8795], ["O", 0.933, 0.6267, 0.3745], ["O", 0.5522, 0.7411, 0.5675], ["O", 0.1848, 0.0609, 0.1628], ["O", 0.2615, 0.7737, 0.1096], ["Ge", 0.5012, 0.6501, 0.0516], ["O", 0.3309, 0.7357, 0.7632], ["Ge", 0.8381, 0.0085, 0.7999], ["Ge", 0.859, 0.7152, 0.0385], ["O", 0.6204, 0.5899, 0.103], ["O", 0.5955, 0.038, 0.6487], ["O", 0.4801, 0.7941, 0.0406], ["Ge", 0.5704, 0.3129, 0.1242], ["Ge", 0.3727, 0.8784, 0.0918], ["Ge", 0.3289, 0.3662, 0.8416], ["Ge", 0.5217, 0.1655, 0.8897], ["O", 0.3999, 0.1475, 0.6306], ["Ge", 0.8574, 0.3981, 0.8365], ["O", 0.2465, 0.1217, 0.3713], ["O", 0.1075, 0.1349, 0.9586], ["Al", 0.3485, 0.4546, 0.0635], ["Ge", 0.9897, 0.5881, 0.7219], ["Ge", 0.0695, 0.603, 0.3568], ["O", 0.353, 0.4532, 0.3447], ["O", 0.8035, 0.1652, 0.2886], ["O", 0.9154, 0.2763, 0.8784], ["O", 0.1207, 0.8449, 0.6599], ["Al", 0.971, 0.1818, 0.9673], ["O", 0.4268, 0.6216, 0.1859], ["O", 0.7214, 0.6417, 0.7103], ["O", 0.5664, 0.7959, 0.7899], ["Ge", 0.6718, 0.7021, 0.8279], ["O", 0.4498, 0.9107, 0.685], ["Al", 0.5813, 0.9415, 0.7726], ["O", 0.5708, 0.6185, 0.9022], ["O", 0.1852, 0.8838, 0.388], ["Al", 0.4512, 0.7576, 0.6852], ["O", 0.3262, 0.7125, 0.336], ["O", 0.9326, 0.0116, 0.1668], ["O", 0.1781, 0.6731, 0.9225], ["Ge", 0.4619, 0.5451, 0.8267], ["Ge", 0.5069, 0.945, 0.3234], ["Ge", 0.9268, 0.15, 0.2161], ["Al", 0.8734, 0.655, 0.5036], ["O", 0.1382, 0.6634, 0.4733], ["O", 0.0357, 0.173, 0.3069], ["O", 0.2521, 0.3044, 0.7336], ["O", 0.7265, 0.6295, 0.4795], ["Ge", 0.7354, 0.3727, 0.5819], ["O", 0.6345, 0.0038, 0.3028], ["O", 0.3807, 0.2001, 0.8564], ["Ge", 0.8317, 0.9805, 0.0691], ["Ge", 0.675, 0.5035, 0.4191], ["O", 0.7152, 0.0634, 0.0946], ["O", 0.402, 0.5653, 0.982], ["O", 0.3154, 0.9773, 0.0048], ["O", 0.9255, 0.5606, 0.5992], ["Ge", 0.4746, 0.7217, 0.443], ["Al", 0.6243, 0.6163, 0.6083], ["O", 0.9556, 0.9537, 0.7364], ["O", 0.9595, 0.7222, 0.7728], ["O", 0.7265, 0.9236, 0.807], ["O", 0.6222, 0.4709, 0.5648], ["O", 0.1042, 0.907, 0.991], ["Ge", 0.1741, 0.0257, 0.0218], ["O", 0.7863, 0.4097, 0.4519], ["Al", 0.125, 0.7682, 0.0122], ["O", 0.282, 0.3674, 0.975], ["Ge", 0.2371, 0.7597, 0.4426], ["O", 0.6137, 0.2249, 0.7958], ["O", 0.4127, 0.9489, 0.2125], ["Ge", 0.6834, 0.1147, 0.2276], ["O", 0.9384, 0.2275, 0.0988], ["O", 0.11, 0.4624, 0.3461], ["O", 0.2235, 0.2943, 0.218], ["O", 0.2836, 0.9789, 0.5664], ["O", 0.2493, 0.5129, 0.1579], ["Ge", 0.1704, 0.1669, 0.256], ["O", 0.7798, 0.7052, 0.9183], ["O", 0.9639, 0.4943, 0.8267], ["Ge", 0.4437, 0.0152, 0.5869], ["O", 0.1335, 0.6703, 0.2448], ["Ge", 0.1994, 0.0132, 0.4484], ["O", 0.8348, 0.585, 0.1009], ["O", 0.6127, 0.4535, 0.3023], ["O", 0.4543, 0.0068, 0.4438], ["O", 0.4611, 0.4074, 0.1495], ["O", 0.7504, 0.4627, 0.9114], ["Ge", 0.2291, 0.6427, 0.795], ["Ge", 0.3044, 0.1696, 0.7355], ["Ge", 0.2763, 0.6602, 0.207], ["Ge", 0.7273, 0.5042, 0.0487], ["O", 0.8074, 0.123, 0.7191], ["Al", 0.4761, 0.5068, 0.2843], ["O", 0.2058, 0.0662, 0.7606], ["O", 0.1329, 0.5967, 0.7002], ["O", 0.6984, 0.3738, 0.1044], ["O", 0.9972, 0.7224, 0.0492], ["O", 0.7996, 0.8429, 0.0821], ["O", 0.8822, 0.0472, 0.9402], ["Ge", 0.973, 0.8232, 0.6725], ["Ge", 0.1582, 0.9821, 0.6551], ["O", 0.4959, 0.6053, 0.6987], ["O", 0.0908, 0.0455, 0.5414], ["Ge", 0.6725, 0.1582, 0.6824], ["O", 0.3131, 0.5176, 0.7981], ["O", 0.6756, 0.242, 0.5677]]}, "structure_after_r2scan": {"lattice_angstrom": [[11.93, 0.109, -0.218], [0.109, 12.132, -0.198], [-0.218, -0.198, 12.358]], "sites_fractional": [["O", 0.5788, 0.2165, 0.2236], ["O", 0.4744, 0.4, 0.8328], ["O", 0.7956, 0.3689, 0.7087], ["O", 0.5464, 0.8096, 0.3586], ["O", 0.3589, 0.7625, 0.5262], ["O", 0.5319, 0.2352, 0.0113], ["O", 0.8992, 0.7868, 0.5567], ["Ge", 0.2297, 0.4255, 0.2726], ["O", 0.5146, 0.5897, 0.4027], ["O", 0.535, 0.0266, 0.8768], ["O", 0.9292, 0.6253, 0.3756], ["O", 0.5554, 0.7349, 0.5716], ["O", 0.1859, 0.0592, 0.1679], ["O", 0.2575, 0.7725, 0.1119], ["Ge", 0.499, 0.6486, 0.0549], ["O", 0.3288, 0.7385, 0.7532], ["Ge", 0.8409, 0.0088, 0.8026], ["Ge", 0.8647, 0.7124, 0.0393], ["O", 0.6232, 0.5902, 0.1039], ["O", 0.5961, 0.0353, 0.6509], ["O", 0.4804, 0.7928, 0.0482], ["Ge", 0.5737, 0.3152, 0.1239], ["Ge", 0.3706, 0.8759, 0.0992], ["Ge", 0.3271, 0.3705, 0.8375], ["Ge", 0.5239, 0.1668, 0.8879], ["O", 0.3982, 0.1464, 0.6334], ["Ge", 0.8572, 0.3998, 0.8371], ["O", 0.2466, 0.1226, 0.377], ["O", 0.1071, 0.136, 0.9655], ["Al", 0.3457, 0.4579, 0.0592], ["Ge", 0.9849, 0.5871, 0.7214], ["Ge", 0.0678, 0.6045, 0.3545], ["O", 0.3526, 0.4606, 0.3378], ["O", 0.8031, 0.1674, 0.2874], ["O", 0.9181, 0.2805, 0.8827], ["O", 0.1207, 0.8451, 0.6537], ["Al", 0.9688, 0.186, 0.9728], ["O", 0.4261, 0.6225, 0.1858], ["O", 0.7235, 0.6295, 0.7172], ["O", 0.5686, 0.7936, 0.7898], ["Ge", 0.672, 0.6959, 0.8302], ["O", 0.4513, 0.9091, 0.683], ["Al", 0.5833, 0.9388, 0.772], ["O", 0.5695, 0.6192, 0.903], ["O", 0.1786, 0.8863, 0.3866], ["Al", 0.4509, 0.7561, 0.6819], ["O", 0.3288, 0.7197, 0.3342], ["O", 0.9389, 0.0185, 0.1648], ["O", 0.1843, 0.6846, 0.9133], ["Ge", 0.4645, 0.5442, 0.822], ["Ge", 0.5101, 0.9443, 0.3307], ["Ge", 0.9259, 0.1574, 0.2152], ["Al", 0.8723, 0.6518, 0.5034], ["O", 0.1422, 0.6654, 0.4694], ["O", 0.0374, 0.1825, 0.307], ["O", 0.248, 0.3065, 0.7298], ["O", 0.7253, 0.6211, 0.4837], ["Ge", 0.7324, 0.3652, 0.5823], ["O", 0.6341, 0.0076, 0.3047], ["O", 0.3798, 0.2022, 0.8546], ["Ge", 0.8353, 0.9809, 0.0686], ["Ge", 0.6728, 0.4958, 0.4214], ["O", 0.712, 0.0576, 0.0964], ["O", 0.401, 0.5646, 0.9827], ["O", 0.3138, 0.9731, 0.0115], ["O", 0.9221, 0.557, 0.5977], ["Ge", 0.4794, 0.7226, 0.4437], ["Al", 0.6258, 0.6093, 0.6111], ["O", 0.9593, 0.9535, 0.7394], ["O", 0.9604, 0.7245, 0.7718], ["O", 0.7312, 0.9218, 0.8044], ["O", 0.6181, 0.4656, 0.5612], ["O", 0.0964, 0.9086, 0.9954], ["Ge", 0.1711, 0.0252, 0.0279], ["O", 0.7839, 0.3971, 0.4565], ["Al", 0.1269, 0.7705, 0.0087], ["O", 0.2775, 0.3738, 0.966], ["Ge", 0.2372, 0.7637, 0.4387], ["O", 0.6145, 0.2248, 0.7978], ["O", 0.4101, 0.9436, 0.222], ["Ge", 0.681, 0.1126, 0.2268], ["O", 0.9333, 0.2334, 0.1011], ["O", 0.1071, 0.4635, 0.3362], ["O", 0.2277, 0.2912, 0.2177], ["O", 0.2819, 0.9783, 0.5643], ["O", 0.2446, 0.5134, 0.1531], ["Ge", 0.1733, 0.1681, 0.2594], ["O", 0.7846, 0.7078, 0.9185], ["O", 0.9622, 0.4966, 0.8242], ["Ge", 0.444, 0.0135, 0.5887], ["O", 0.1308, 0.6726, 0.2487], ["Ge", 0.1945, 0.0168, 0.4481], ["O", 0.8409, 0.5853, 0.1012], ["O", 0.6134, 0.4481, 0.3005], ["O", 0.455, 0.0068, 0.448], ["O", 0.4602, 0.4096, 0.1465], ["O", 0.7505, 0.4632, 0.9145], ["Ge", 0.2289, 0.6481, 0.7879], ["Ge", 0.3013, 0.1709, 0.7336], ["Ge", 0.2736, 0.6613, 0.2081], ["Ge", 0.7309, 0.5025, 0.0512], ["O", 0.8096, 0.1227, 0.7243], ["Al", 0.4763, 0.5077, 0.2797], ["O", 0.2027, 0.0688, 0.7561], ["O", 0.129, 0.594, 0.6972], ["O", 0.7035, 0.3744, 0.1057], ["O", 0.0059, 0.7124, 0.0462], ["O", 0.8098, 0.8431, 0.0848], ["O", 0.8802, 0.05, 0.9435], ["Ge", 0.9736, 0.822, 0.6735], ["Ge", 0.1559, 0.9825, 0.6498], ["O", 0.4969, 0.6017, 0.6975], ["O", 0.0852, 0.0481, 0.5391], ["Ge", 0.6714, 0.1572, 0.6854], ["O", 0.3138, 0.5216, 0.7949], ["O", 0.6702, 0.2357, 0.5711]]}, "run_times": ["r²SCAN and HSE06 on the channel's crystal in our DFT code (8 atoms): 8 s on 16 vCPUs (Intel Xeon).", "melt, quench and vibrations of the glass with PET-MAD, 6 runs (116 atoms): 2,200 to 2,791 s each on 4 vCPUs (AMD EPYC).", "r²SCAN relaxation of the glass in our DFT code, 6 runs (116 atoms): 243 to 450 s each on 16 vCPUs (Intel Xeon).", "levels of the glass in our DFT code, once with HSE06 and twice with dielectric-dependent PBE0, 6 runs (116 atoms): 543 to 1,738 s each on 16 vCPUs (Intel Xeon).", "melt and quench of the insulator on the channel with PET-MAD, 10 runs (296 atoms): 843 to 3,537 s each on 16 vCPUs (AMD EPYC, Intel Xeon).", "r²SCAN relaxation of the stack in our DFT code, 10 runs (392 atoms): 202 to 500 s each on 16 vCPUs (Intel Xeon)."]}